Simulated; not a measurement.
{"formula": "Ba3LaBiS6", "space_group": "R-3c", "property": "lattice thermal conductivity", "of": {"temperature_K": 300}, "method": {"name": "the phonons' Boltzmann equation with three-phonon, four-phonon and isotope scattering, and wave-like tunnelling between branches, on forces from r²SCAN+rVV10", "program": "The DFT code, phono3py 4.13 and FourPhonon 1.3, with our own scripts for the force constants", "known_error": "In our test of r²SCAN near 300 K on 44 crystals that are bonded in three dimensions, it lay typically 13% above single crystals' measured values and 50% above polycrystals', and one in ten was off by a factor of 2."}, "notes": ["The crystal is taken as perfectly ordered, and any mixing of its elements on one kind of site, as in a solid solution, would usually lower the conductivity, and greatly if their masses differ widely.", "The conductivity is a mean over directions, for the perfect lattice as it is at 0 K, whether or not that survives to this temperature.", "The force constants were fitted to the forces in 64 randomly displaced supercells, with Born charges found by perturbation theory with r²SCAN.", "The strongest bonds set the cubic forces' share, which says little of a loosely held atom.", "The carriers' medians are weighted by the heat that each mode carries, and that of the free path needn't be the product of the other two. These medians follow whichever modes still carry the heat, so more scattering can raise them.", "Branches are counted from the lowest at each wavevector.", "The phonons' mesh has 375 wavevectors, and a listed mode's share of the heat is that of all its equivalent wavevectors together. The modes nearest Γ also stand for the longer waves that the mesh misses, so their shares, and those of the lowest frequencies, depend on the mesh.", "Tunnelling between branches is in the conductivity, and is left out of the shares of the heat and of the medians.", "Wavevectors q are in the reciprocal axes of the conventional cell.", "The vibrations are calculated without spin–orbit coupling, which can shift them with such heavy atoms.", "The remaining notes are on the crystal's structure and ground state.", "Without spin–orbit coupling, the gap in r²SCAN+rVV10 of a compound of Pb, Bi or Po can be far wider than the real one, as it is in PbTe and Bi₂Te₃.", "With spin–orbit coupling a gap in r²SCAN+rVV10 is usually too narrow, so it needn't be nearer the real one than the gap without."], "structure": {"cell": {"a": 12.252, "c": 14.537}, "sites": [["Ba", "18e", 0.3806, 0, 0.25], ["La", "6a", 0, 0, 0.25], ["Bi", "6b", 0, 0, 0], ["S", "36f", 0.0273, 0.1911, 0.3822]], "relaxed_in": "r²SCAN+rVV10", "starting_structure": "a guess, made by putting other elements into another crystal's structure, and relaxing or resizing it with learned potentials"}, "values": {"conductivity_W_per_m_K": 1.4, "conductivity_by_axis_W_per_m_K": {"a": 1.2, "b": 1.2, "c": 1.8}, "isotopically_pure_conductivity_W_per_m_K": 1.4, "conductivity_in_100_nm_grains_W_per_m_K": 1.1, "conductivity_by_axis_within_one_100_nm_grain_W_per_m_K": {"a": 0.93, "b": 0.93, "c": 1.4}, "frequency_below_which_heat_is_carried_in_100_nm_grains_cm-1": {"50%": 45, "90%": 132}, "percent_of_heat_by_the_lowest_three_branches_in_100_nm_grains": 61, "lattice_thermal_diffusivity_mm2_per_s": 1.0, "isochoric_heat_capacity_MJ_per_m3_K": 1.38, "heat_carriers": {"median_free_path_nm": 22, "median_speed_km_per_s": 2.1, "median_lifetime_ps": 9.9, "percent_of_heat_capacity_that_carries_half_the_heat": 0.69}, "frequency_below_which_heat_is_carried_cm-1": {"50%": 35, "90%": 112}, "percent_of_heat_by_frequency_cm-1": {"0 to 20": 19, "20 to 40": 36, "40 to 60": 22, "60 to 80": 5, "80 to 100": 6, "100 to 120": 2, "120 to 140": 2, "140 to 160": 1, "160 to 180": 1, "over 180": 4}, "percent_of_heat_by_branch": {"1": 19, "2": 23, "3": 28, "4": 4, "5": 3, "6": 2, "7 to 66": 21}, "modes_that_carry_the_most_heat": [{"branch": 3, "at": "q = (1/5, 0, 0)", "equivalent_wavevectors": 6, "frequency_cm-1": 25, "speed_km_per_s": 3.8, "lifetime_ps": 21, "percent_of_heat": 5.7}, {"branch": 3, "at": "q = (0, 0, 1/5)", "equivalent_wavevectors": 2, "frequency_cm-1": 20, "speed_km_per_s": 4.3, "lifetime_ps": 57, "percent_of_heat": 4.7}, {"branch": 2, "at": "q = (1/5, 0, 0)", "equivalent_wavevectors": 6, "frequency_cm-1": 15, "speed_km_per_s": 2.3, "lifetime_ps": 37, "percent_of_heat": 3.6}, {"branch": 1, "at": "q = (1/5, 0, 0)", "equivalent_wavevectors": 6, "frequency_cm-1": 13, "speed_km_per_s": 2.1, "lifetime_ps": 37, "percent_of_heat": 3.1}, {"branch": 3, "at": "q = (1/5, 0, 1/5)", "equivalent_wavevectors": 6, "frequency_cm-1": 32, "speed_km_per_s": 3.9, "lifetime_ps": 14, "percent_of_heat": 3.0}, {"branch": 3, "at": "q = (0, 1/5, 1/5)", "equivalent_wavevectors": 6, "frequency_cm-1": 31, "speed_km_per_s": 3.8, "lifetime_ps": 14, "percent_of_heat": 3.0}, {"branch": 2, "at": "q = (0, 1/5, 1/5)", "equivalent_wavevectors": 6, "frequency_cm-1": 19, "speed_km_per_s": 2.4, "lifetime_ps": 33, "percent_of_heat": 2.7}, {"branch": 2, "at": "q = (1/5, 0, 1/5)", "equivalent_wavevectors": 6, "frequency_cm-1": 18, "speed_km_per_s": 2.3, "lifetime_ps": 34, "percent_of_heat": 2.5}], "heat_capacity_weighted_anharmonic_linewidth_percent_of_frequency": 3.3, "cubic_forces_at_classical_thermal_displacements_percent_of_harmonic": 18, "four_phonon_percent_of_heat_carrying_phonons_scattering": 5, "tunnelling_percent_of_conductivity": 18}, "ground_state": {"method": "r²SCAN+rVV10", "program": "dft", "energy_above_hull_meV_per_atom": 0, "magnetic_order": "none"}, "notes_on_the_results": {"notes": ["The conductivity would be 5% higher without four-phonon scattering, and unchanged in the relaxation-time approximation.", "Our own correction for the longest sound waves, which phono3py's mesh samples poorly, gives 12% of the conductivity.", "The grains' walls are taken to scatter every phonon. The conductivity in grains includes 0.24 W/(m K) of tunnelling, which was calculated again with the walls' scattering added to the modes' widths. The values by axis within one grain include tunnelling.", "Tunnelling isn't calculated again for the mean values without four-phonon scattering and with one isotope of each element, but is held at 0.24 W/(m K).", "By the fitted force constants, the lowest optical mode at Γ is 58 cm⁻¹, with 48% of its kinetic energy on La, 35% on Ba and 17% on S; and the lowest mode of the waves that double the cell, at q = (1/2, 0, 1/2), is 38 cm⁻¹, moving the atoms mostly perpendicular to c, with 42% of its kinetic energy on Ba, 21% on Bi, 19% on S and 18% on La. Under 40 cm⁻¹ the fit can be off by tens of cm⁻¹, and can hide a weak instability. A mode can be low because its atoms are heavy, so these shares needn't show which atom is held most loosely.", "A separate calculation of its harmonic spectrum, by frozen waves, found no imaginary mode at its own wavevectors."]}, "run_times": {"this_property": ["Drawing of randomly displaced supercells: 2 s on 4 vCPUs (AMD EPYC).", "r²SCAN+rVV10 single point, 68 runs: from 13 s (66 atoms, 4 k-points) to 62 s (110 atoms, 2×2×2 k-mesh) on 16 vCPUs (AMD EPYC), summing to 29 min.", "r²SCAN DFPT permittivity and Born charges with their ground state (22 atoms, 32 k-points, further k-points of its own for the field's response): 46 s on 16 vCPUs (AMD EPYC).", "phono3py and FourPhonon, phonon Boltzmann transport with three-phonon scattering and randomly sampled four-phonon processes, after a fit of force constants to given forces (22 atoms, 375 three-phonon q-points): 6.0 min on 16 vCPUs (AMD EPYC).", "Together these used 9.6 vCPU-hours."]}}